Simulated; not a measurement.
{"formula": "GaAlSb2", "space_group": "P-4m2", "property": "point defect", "of": {"defect": "C on Sb's site"}, "method": {"name": "r²SCAN+rVV10 supercell at one k-point, searched from several starting structures in PBEsol, corrected for its size, and set against HSE06's band edges, with the energies of the states that are stable or nearly so from a larger supercell of 96 atoms", "program": "VASP 6.6.1, with our DFT code for the band edges and the permittivity, and pydefect 0.10.1 for the correction", "known_error": "Twenty-four acceptors' levels were 0.26 eV from measured ones on average, and mostly too deep; formation energies were 0.5 eV off for Schottky and Frenkel pairs, nearly all in halides, and a like calculation of neutral oxygen vacancies was 0.8 eV off; those tests had no larger supercell, with which 21 acceptors' error fell from 0.22 to 0.16 eV."}, "notes": ["Charges from +1 to −1 were calculated, in a supercell of 48 atoms whose images lie 11.5 Å apart. There, at one mean-value k-point, away from Γ, VASP relaxed 13 defect structures with PBEsol, and then, with r²SCAN+rVV10, the best at each charge that the defect held. A relaxation stops, often at its first step in the second functional, once it is predicted to gain under 4 meV more in the first or 8 meV in the second, and that gain is counted. One that runs out of steps may have up to 50 meV left. The size correction (after Kumagai and Oba) uses a static permittivity of 13.6.", "Only the nearest neighbours are listed, so longer bonds may be left out.", "The remaining notes are on the crystal's structure and ground state.", "Without spin–orbit coupling, a narrow gap in r²SCAN+rVV10 of a compound of Sb, Te, Hg or Tl can be too wide as well as too narrow.", "With spin–orbit coupling a gap in r²SCAN+rVV10 is usually too narrow, so it needn't be nearer the real one than the gap without."], "caution": "Some of these results are doubtful; see the notes after them.", "structure": {"cell": {"a": 4.338, "c": 6.129}, "sites": [["Ga", "1a", 0, 0, 0], ["Al", "1c", 0.5, 0.5, 0.5], ["Sb", "2g", 0, 0.5, 0.2487]], "relaxed_in": "r²SCAN+rVV10", "starting_structure": "an ordered model of a disordered alloy, made by putting other elements into a structure from the Materials Project or the Crystallography Open Database and relaxing it with the learned potential PET-OMat"}, "values": {"host_band_gap_eV": 1.1, "stable_charges": [0, -1], "transition_levels": [{"charges": "0/-1", "above_valence_band_eV": 0.02, "below_conduction_band_eV": 1.08, "kind": "shallow acceptor"}], "formation_energy_with_fermi_level_at_valence_band_top_eV": {"0": 2.42, "-1": 2.44}, "formation_energy_with_fermi_level_in_mid_gap_eV": 1.89, "growth_for_these_energies": {"favours_the_defect": "most", "chemical_potentials_from_elements_at_0_K_eV": {"C": 0.0, "Sb": -0.08}, "in_equilibrium_with": ["elemental C", "solid GaSb from the Materials Project", "solid Al₄C₃ from the Materials Project"]}}, "ground_state": {"method": "r²SCAN+rVV10", "program": "our DFT code", "energy_above_hull_meV_per_atom": 4, "magnetic_order": "none"}, "notes_on_the_results": {"notes": ["Aligned by the mean electrostatic potential, HSE06's valence-band top lies 0.17 eV below r²SCAN+rVV10's, and its conduction-band bottom 0.20 eV above r²SCAN+rVV10's, whose gap is 0.73 eV with the supercell's settings. These values leave out spin–orbit coupling, which narrows the ground state's gap by 0.21 eV. Unless it is said below, a deep level stays put while those edges move, so its depth changes by that edge's shift.", "With r²SCAN+rVV10, VASP also relaxed the states that are stable or nearly so in a larger supercell, of 96 atoms whose images lie 15.0 Å apart, and corrected them likewise. That changed their energies by −0.08 eV at −1. The results include those changes, while the structures and any other state's energy are the first cell's. Counting from the valence-band top, the first cell alone gave (0/−1) shallow, about 0.022 eV from the valence-band top by a hydrogen-like model.", "The level (0/−1) is shallow: no deeper state of its hole was found by a search that began in PBEsol, and a hydrogen-like model with a calculated band mass of 0.3 free-electron masses binds it by roughly 0.022 eV.", "At a charge of −1, it has 2 Al at 2.03 Å and 2 Ga at 2.09 Å, where Sb had 2 Ga at 2.65 Å and 2 Al at 2.66 Å.", "These energies put the crystal 4 meV per atom above its competing phases of other formulas, which is within the functional's error, so it is taken as level with them, which narrows the chemical potentials' range or fixes them.", "With the Fermi level at the valence-band top, the formation energy is 4.30 eV at a charge of +1. By these runs that charge is never stable, and in a larger cell the defect may not keep it.", "Another form of this crystal is 1 meV per atom lower, so this one may be unstable to a distortion that this supercell can't hold."]}, "run_times": {"this_property": ["Our DFT code, r²SCAN single point, 2 runs (4 atoms): 5 s (72 k-points) and 13 s (360 k-points) on 4 vCPUs.", "Our DFT code, r²SCAN single point with band energies, 5 runs (4 atoms, 245 k-points): from 7 s (bands at 7 k-points) to 17 s (bands at 100 k-points) on 4 vCPUs, summing to 53 s.", "Our DFT code, HSE06 single point with band energies (4 atoms, 108 k-points, bands at 2 k-points): 31 s on 16 vCPUs (Intel Xeon).", "Our DFT code, r²SCAN DFPT Γ-point phonons, permittivity and Born charges with their ground state (4 atoms, 245 k-points, 1,568-point k-mesh for the density and further k-points of its own for the field's response): 66 s on 16 vCPUs (Intel Xeon).", "pydefect, finite-size charge corrections, 12 runs: 2 to 3 s each on 4 vCPUs (AMD EPYC), summing to 25 s.", "Its runs, timed or not, include those on the perfect crystal, and any on an element, but not those behind its hull of competing phases."]}}